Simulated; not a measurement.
{"formula": "Cs2TaNiS4", "space_group": "Fddd", "property": "refractive index and optical absorption", "method": {"name": "r²SCAN+rVV10 by independent particles, moved to HSE06's gap, without excitons, local fields, phonons or spin–orbit coupling", "program": "dft", "known_error": "We have no test on magnets, and in our tests on 54 other crystals with direct gaps over 1.2 eV, it missed the refractive index measured below the gap by 3% on average."}, "notes": ["HSE06 can open a false gap in a magnetic chalcogenide, pnictide or intermetallic compound of V, Cr, Fe, Co or Ni that is really a metal, or make a real gap far too wide: in one of our tests three times the measured one.", "The onsets share the error of HSE06's gap. In our tests on 44 magnetic insulators of 3d metals, HSE06 missed the measured gap, mostly an edge of absorption, by 0.7 eV on average, and was usually too wide.", "Coordinates of k are in the reciprocal axes of the conventional cell.", "The remaining notes are on the crystal's structure and ground state.", "r²SCAN's large moments can open a gap in a chalcogenide or pnictide of Fe, Co or Ni that is really a metal, as FeSe is, though a real gap may also be over twice as wide.", "r²SCAN+rVV10 can choose the wrong magnetic order, or give one to a crystal that really has none."], "caution": "Some of these results are doubtful; see the notes after them.", "values": {"refractive_index_at_long_wavelengths": 2.06, "electronic_permittivity": 4.24, "refractive_index_at_589_nm": 2.15, "refractive_index_at_589_nm_by_polarisation": {"along a": 2.32, "along b": 2.08, "along c": 2.04}, "birefringence_at_long_wavelengths": 0.244, "birefringence_at_589_nm": 0.279, "abbe_number": null, "onset_of_direct_absorption_at_1_per_μm_eV": 2.58, "onset_above_band_gap_eV": 0.0, "onset_of_direct_absorption_at_10_per_μm_eV": 4.25, "direct_absorption_at_589_nm_per_μm": 0, "efficiency_of_an_ideal_solar_cell_0.5_μm_thick_by_direct_absorption_percent": 9.2}, "structure": {"origin_choice": 2, "cell": {"a": 5.574, "b": 14.12, "c": 24.028}, "sites": [["Cs", "16g", 0.125, 0.125, 0.3005], ["Ni", "8a", 0.125, 0.125, 0.125], ["Ta", "8b", 0.125, 0.125, 0.625], ["S", "32h", 0.1235, 0.2806, 0.4259]], "relaxed_in": "r²SCAN+rVV10", "starting_structure": "a calculated one from the Alexandria database"}, "ground_state": {"method": "r²SCAN+rVV10", "program": "dft", "energy_above_hull_meV_per_atom": 9, "magnetic_order": "antiferromagnetic"}, "notes_on_the_results": {"notes": ["Every transition is moved up by 1.88 eV, which makes the least direct gap 2.58 eV, as in HSE06. That is also its band gap.", "The transition across r²SCAN+rVV10's least direct gap, at a point near k = (0.4, 1, 0), is forbidden or nearly so: its Kane energy 2|p|²/m is under 0.01 eV. No transition at that point up to 3.0 eV higher has a mean Kane energy of 1 eV.", "The polarisations' onsets lie close together: their spread, from where one reaches 1 per μm to where all do, is 0.06 eV.", "Up to 10 eV, the mean ε₂, smoothed by 0.1 eV, has 6 peaks, of which the lowest in energy and the most prominent are 0.68 at 2.7 eV, 4.8 at 5.1 eV, 5.5 at 7.8 eV and 5.0 at 9.4 eV.", "The mean index rises by 0.2172 from 656 to 486 nm, for an Abbe number of 5.3, which doesn't count, since the crystal absorbs at or near those wavelengths.", "Sunlight (AM1.5G) offers 5.3 mA/cm² above the band gap of 2.58 eV, of which a film 500 nm thick on a mirror, with no reflection at its front, absorbs 4.4. With only the radiative loss of a perfect absorber with that gap, a film's efficiency would be 9.2%. That is as uncertain as the absorption near the edge.", "The shift exceeds the gap that it corrects, so the strength of the absorption near the edge is uncertain. Where that absorption is strong, the index is uncertain too, even at long wavelengths. In a magnet one shift for all transitions is crude, and those within an ion's own shell, which colour many such crystals, are missing."]}, "run_times": {"this_property": ["HSE06 single point with band energies (16 atoms, 24 k-points, bands at 5 k-points, spin-polarised): 5.2 min on 16 vCPUs (Intel Xeon).", "r²SCAN+rVV10 single point with independent-particle optics (16 atoms, 80 k-points, 40-point k-mesh for the optics, 177 bands, k·p interpolation between the k-points, spin-polarised): 2.3 min on 16 vCPUs (Intel Xeon).", "r²SCAN+rVV10 single point with independent-particle optics (16 atoms, 80 k-points, 1 k-point for the optics, 46 empty bands, spin-polarised): 2.4 min on 16 vCPUs (Intel Xeon).", "Together these used 2.6 vCPU-hours."]}}